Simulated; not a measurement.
{"guest": "Ni", "face": "Mo(111)", "about": "Ni in place of Mo, from the face inwards. That bears on whether it gathers at the face of a growing film of Mo, or is buried in it. The face was cut from the crystal with a = 3.15 Å.", "method": "Plane-wave PAW DFT in VASP 6.6.1, with its usual datasets at 450 eV. rev-vdW-DF2 made the structures, from the proposals of the learned potential PET-MAD. RPBE, BEEF-vdW and r²SCAN+rVV10 are single points on those, with all lengths scaled to each one's own lattice. The face is an ideal one, in a small cell with no other defect, and energies are electronic unless they say otherwise. The slab is Mo36, 9.7 Å thick with its lowest 9 atoms held, in a cell of 0.52 nm² by 23.5 Å. Its k-mesh is 3×3 for structures and 5×5 for energies, which are extrapolated from a Gaussian smearing of 0.2 eV, and have a dipole correction. The slab's runs have no spin, and each state was tested for a magnet from one start in rev-vdW-DF2. As the clean slab relaxed, an atom moved by 0.34 Å from the ideal cut. Against rev-vdW-DF2's, lengths are +0.9% in RPBE, +0.6% in BEEF-vdW, +0.0% in r²SCAN+rVV10. The guest is counted from ferromagnetic solid Ni, and the atom that it replaces from solid Mo.", "search": "One Mo atom was replaced in each of 4 of its planes. At each site, PET-MAD relaxed 32 starts up to 1.5 Å off the site, and DFT the lowest one or two that stayed within 2.4 Å of it and left the other atoms on theirs. Any structure in which whole planes of the film had slid was set aside, even if lower, since these values are for the unfaulted film. The guest may be lower between the atoms, on top of the face, or where a neighbour has filled the site, none of which is sought here, and nor is any barrier.", "known_errors": ["Our check against measurements, mostly quoted ones, had only lone atoms in pure metals, with no halogen and only two on a lattice site. It added the interstitials' zero-point energies. For the deepest H's energy against the enthalpy of solution in the bulk, in 14 cases (H), rev-vdW-DF2 was off by a mean 0.11 eV (24% of their mean size), and by 21% in the changes between them, which met our mark. The first figure is 42% in RPBE, 52% in BEEF-vdW and 23% in r²SCAN+rVV10. For the face's state against the deepest, beside the enthalpy of segregation, in 15 cases (C, S, Si and H), rev-vdW-DF2 was off by a mean 0.29 eV (23% of their mean size), and by 56% in the changes between them, which missed our mark. The first figure is 25% in RPBE, 25% in BEEF-vdW and 30% in r²SCAN+rVV10. Those on a lattice site were off by 0.70 eV (50%) and 0.75 eV (79%), against measurements that we had marked beforehand as weak.", "In random samples, the differences between a case's states and tops moved by a mean 0.01 eV (1% of their mean size) and at most 0.10 eV, in 174 cases, with two more k-points each way in rev-vdW-DF2. Lone atoms' formation energies then moved by a mean 0.01 eV (1% of their mean size) and at most 0.14 eV, in 171 cases. The Bader charges' grid wasn't tested.", "Our DFT code, a second code with its own datasets, differed on the energies between states and tops by a mean 0.02 eV (1% of their mean size) and at most 0.14 eV, in 122 cases, and in r²SCAN+rVV10 by a mean 0.02 eV (1% of their mean size) and at most 0.15 eV, in 122 cases. It didn't repeat the formation energies.", "On lattice sites, a larger slab moved those differences in rev-vdW-DF2 by a mean 0.11 eV (13% of their mean size) and at most 0.53 eV, in 18 cases, and the formation energies by a mean 0.09 eV (5% of their mean size) and at most 0.59 eV, in 20 cases.", "Between the atoms, a larger slab moved those differences in rev-vdW-DF2 by a mean 0.08 eV (4% of their mean size) and at most 0.37 eV, in 9 cases, and the formation energies by a mean 0.05 eV (4% of their mean size) and at most 0.20 eV, in 9 cases.", "With three times the starts, on the same potential, 1 of 119 states and 1 of 15 tops were new or over 0.05 eV lower."], "sites": [{"site_under_the_outermost_atoms_Å": 0.0, "the_guest_lies": "in the site", "formation_energy_eV": {"rev-vdW-DF2": -0.39, "RPBE": -0.39, "BEEF-vdW": -0.41, "r²SCAN+rVV10": -0.26, "range": "0.15 eV, 41% of their mean size", "signs": "agree"}, "energy_over_that_at_5.2_Å_eV": {"rev-vdW-DF2": -1.38, "RPBE": -1.38, "BEEF-vdW": -1.4, "r²SCAN+rVV10": -1.45, "range": "0.07 eV, 5% of their mean size", "signs": "agree"}, "in_rev-vdW-DF2": {"move_off_the_site_Å": 0.14, "height_over_the_clean_face's_outermost_atoms_Å": -0.14, "nearest_neighbours_Å": {"Mo": [2.33, 2.66, 2.66, 2.66]}, "bader_charge_e": -0.45, "largest_move_of_a_film_atom_Å": 0.05, "it_and_its_neighbours_Å": "Ni 0.00 0.00 -0.14; Mo 0.00 0.00 -2.48; Mo 1.30 2.25 -0.72; Mo -2.60 0.00 -0.72; Mo 1.30 -2.25 -0.72"}}, {"site_under_the_outermost_atoms_Å": 0.7, "the_guest_lies": "in the site", "formation_energy_eV": {"rev-vdW-DF2": -0.05, "RPBE": -0.06, "BEEF-vdW": -0.06, "r²SCAN+rVV10": 0.03, "range": "0.09 eV, of values near zero", "signs": "too near zero to tell"}, "energy_over_that_at_5.2_Å_eV": {"rev-vdW-DF2": -1.05, "RPBE": -1.05, "BEEF-vdW": -1.06, "r²SCAN+rVV10": -1.16, "range": "0.11 eV, 10% of their mean size", "signs": "agree"}, "in_rev-vdW-DF2": {"move_off_the_site_Å": 0.31, "height_over_the_clean_face's_outermost_atoms_Å": -1.04, "nearest_neighbours_Å": {"Mo": [2.43, 2.63, 2.63, 2.63, 2.71, 2.71, 2.72, 2.89, 2.9, 2.9]}, "bader_charge_e": -0.58, "largest_move_of_a_film_atom_Å": 0.11, "it_and_its_neighbours_Å": "Ni 0.00 0.00 -1.04; Mo 0.00 0.00 -3.47; Mo -2.61 0.00 -1.39; Mo 1.30 2.26 -1.39; Mo 1.30 -2.26 -1.39; Mo 2.52 0.00 -0.04; Mo -1.26 2.19 -0.04; Mo -1.26 -2.19 -0.04; Mo -1.26 2.18 -2.46; Mo 2.52 0.00 -2.46; Mo -1.26 -2.18 -2.46"}}, {"site_under_the_outermost_atoms_Å": 2.5, "the_guest_lies": "in the site", "formation_energy_eV": {"rev-vdW-DF2": 0.93, "RPBE": 0.92, "BEEF-vdW": 0.94, "r²SCAN+rVV10": 1.12, "range": "0.20 eV, 20% of their mean size", "signs": "agree"}, "energy_over_that_at_5.2_Å_eV": {"rev-vdW-DF2": -0.06, "RPBE": -0.07, "BEEF-vdW": -0.05, "r²SCAN+rVV10": -0.08, "range": "0.03 eV, of values near zero", "signs": "agree"}, "in_rev-vdW-DF2": {"move_off_the_site_Å": 0.13, "height_over_the_clean_face's_outermost_atoms_Å": -2.58, "nearest_neighbours_Å": {"Mo": [2.56, 2.63, 2.69, 2.69, 2.69, 2.77, 2.77, 2.77, 3.03, 3.03, 3.04, 3.12, 3.12]}, "bader_charge_e": -0.39, "largest_move_of_a_film_atom_Å": 0.05, "it_and_its_neighbours_Å": "Ni 0.00 0.00 -2.58; Mo 0.01 0.01 -0.02; Mo 0.00 0.00 -5.21; Mo -2.57 0.00 -3.36; Mo 1.29 -2.22 -3.36; Mo 1.29 2.23 -3.36; Mo -1.27 -2.20 -1.47; Mo -1.27 2.20 -1.47; Mo 2.54 0.00 -1.47; Mo -1.26 -2.19 -4.25; Mo -1.26 2.20 -4.25; Mo 2.54 0.00 -4.25; Mo -2.54 0.00 -0.77; Mo 1.27 -2.20 -0.77"}}, {"site_under_the_outermost_atoms_Å": 5.2, "the_guest_lies": "in the site", "formation_energy_eV": {"rev-vdW-DF2": 0.99, "RPBE": 0.99, "BEEF-vdW": 0.99, "r²SCAN+rVV10": 1.2, "range": "0.21 eV, 20% of their mean size", "signs": "agree"}, "in_rev-vdW-DF2": {"move_off_the_site_Å": 0.06, "height_over_the_clean_face's_outermost_atoms_Å": -5.26, "nearest_neighbours_Å": {"Mo": [2.58, 2.71, 2.71, 2.71, 2.74, 2.74, 2.74, 2.76, 3.11, 3.12, 3.12]}, "bader_charge_e": -0.43, "largest_move_of_a_film_atom_Å": 0.07, "it_and_its_neighbours_Å": "Ni 0.00 0.00 -5.26; Mo 0.00 0.00 -7.84; Mo 1.29 2.23 -6.12; Mo -2.57 0.00 -6.12; Mo 1.29 -2.23 -6.12; Mo -1.29 2.22 -4.30; Mo 2.57 0.00 -4.30; Mo -1.28 -2.23 -4.30; Mo 0.00 0.00 -2.50; Mo -1.27 2.20 -7.06; Mo 2.54 0.00 -7.06; Mo -1.27 -2.20 -7.06"}}], "run_times": ["rev-vdW-DF2 single points on a crystal at several volumes in VASP, 2 runs (1 atoms): 353 to 356 s each on 16 vCPUs (AMD EPYC).", "RPBE single points on a crystal at several volumes in VASP, 2 runs (1 atoms): 25 to 41 s each on 16 vCPUs (AMD EPYC).", "BEEF-vdW single points on a crystal at several volumes in VASP, 2 runs (1 atoms): 380 to 420 s each on 16 vCPUs (AMD EPYC).", "r²SCAN+rVV10 single points on a crystal at several volumes in VASP, 2 runs (1 atoms): 94 to 106 s each on 16 vCPUs (AMD EPYC).", "a search with the learned potential PET-MAD, 5 runs (36 atoms): 27 to 39 s each on 16 vCPUs (AMD EPYC).", "rev-vdW-DF2 relaxation of a slab in VASP, with the learned potential PET-MAD choosing the steps, 6 runs (36 atoms): 427 to 806 s each on 16 vCPUs (AMD EPYC, Intel Xeon).", "rev-vdW-DF2 single point on a slab in VASP, with Bader's charges by critic2, 5 runs (36 atoms): 460 to 857 s each on 16 vCPUs (AMD EPYC, Intel Xeon).", "RPBE, BEEF-vdW and r²SCAN+rVV10 single points on a slab in VASP, 5 runs (36 atoms): 1,402 to 4,391 s each on 16 vCPUs (AMD EPYC).", "rev-vdW-DF2 test for spin in VASP, 5 runs (36 atoms): 1,119 to 1,841 s each on 16 vCPUs (AMD EPYC, Intel Xeon)."]}